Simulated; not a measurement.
{"formula": "LaCuOSe", "space_group": "P4/nmm", "property": "refractive index and optical absorption", "method": {"name": "r²SCAN by independent particles, moved to HSE06's gap, without excitons, local fields, phonons or spin–orbit coupling", "program": "dft", "known_error": "In our tests on 54 crystals with direct gaps over 1.2 eV, it missed the refractive index measured below the gap by 3% on average, while Abbe numbers were about a quarter too high, and absorption near the edge was often only half the measured."}, "notes": ["r²SCAN misplaces the f levels of La, so the transitions from or to them are unreliable.", "The onsets share the error of HSE06's gap. In our tests on 80 compounds of Cu or Ag, HSE06 missed the measured gap by 0.35 eV on average, and was usually too narrow.", "The remaining notes are on the crystal's structure and ground state.", "r²SCAN puts Cu's and Ag's filled d levels too high, so such a compound's gap is typically 0.6 to 1.1 eV too narrow, and can close."], "caution": "Some of these results are doubtful; see the notes after them.", "structure": {"origin_choice": 2, "cell": {"a": 4.057, "c": 8.819}, "sites": [["La", "2c", 0.25, 0.25, 0.3597], ["Cu", "2a", 0.75, 0.25, 0], ["O", "2b", 0.75, 0.25, 0.5], ["Se", "2c", 0.25, 0.25, 0.8331]], "relaxed_in": "r²SCAN", "starting_structure": "a measured one from the Crystallography Open Database"}, "values": {"refractive_index_at_long_wavelengths": 2.56, "electronic_permittivity": 6.53, "refractive_index_at_589_nm": 2.73, "refractive_index_at_589_nm_by_polarisation": {"across c": 2.77, "along c": 2.63}, "birefringence_at_long_wavelengths": 0.099, "birefringence_at_589_nm": 0.142, "abbe_number": null, "onset_of_direct_absorption_at_1_per_μm_eV": 2.85, "onset_above_band_gap_eV": 0.13, "onset_of_direct_absorption_at_10_per_μm_eV": 3.35, "direct_absorption_at_589_nm_per_μm": 0, "efficiency_of_an_ideal_solar_cell_0.5_μm_thick_by_direct_absorption_percent": 6.5}, "ground_state": {"method": "r²SCAN", "program": "dft", "energy_above_hull_meV_per_atom": 0, "magnetic_order": "none"}, "notes_on_the_results": {"notes": ["Every transition is moved up by 0.88 eV, which makes the least direct gap 2.72 eV, as in HSE06. That is also its band gap.", "The transition across r²SCAN's least direct gap, at Γ, is forbidden or nearly so: its Kane energy 2|p|²/m is under 0.01 eV. The first transition at that point whose mean Kane energy is 1 eV or more lies 0.22 eV higher.", "Some polarisation reaches 1 per μm at 2.83 eV, and at 3.37 eV all of them do, a spread of 0.54 eV. By axis, it is first reached at 2.83 eV across c and 3.37 eV along c.", "Up to 10 eV, the mean ε₂, smoothed, has peaks of 9.7 at 4.4 eV and 10 at 7.4 eV.", "The mean index rises by 0.1645 from 656 to 486 nm, for an Abbe number of 10.5, which doesn't count, since the crystal absorbs at or near those wavelengths.", "Sunlight (AM1.5G) offers 3.8 mA/cm² above the band gap of 2.72 eV, of which a film 500 nm thick on a mirror, with no reflection at its front, absorbs 2.9. With only the radiative loss of a perfect absorber with that gap, a film's efficiency would be 6.5%.", "Spin–orbit coupling, which is left out, narrows the band gap by 0.05 eV, and may move the onsets by as much."]}, "run_times": {"this_property": ["HSE06 single point with band energies (8 atoms, 64 k-points, bands at 2 k-points): 28 s on 16 vCPUs (AMD EPYC).", "r²SCAN single point with independent-particle optics, 2 runs (8 atoms, 128 k-points): 9 s (1 k-point for the optics, 37 empty bands) and 69 s (54 empty bands) on 4 vCPUs (AMD EPYC).", "Together these used 13 vCPU-minutes."]}}